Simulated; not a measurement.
{"formula": "Ca3SiO", "space_group": "Pm-3m", "property": "spin–orbit splittings at the band edges", "method": {"name": "r²SCAN with spin–orbit coupling", "program": "dft", "known_error": "In our tests on 11 semiconductors with no atom heavier than tellurium, r²SCAN's split-off energies were typically 5% under the measured ones (in Carrier and Wei, arXiv:cond-mat/0403409), while its gaps are usually too narrow, and its spin splittings have had only one test against measurement (Sakano et al., arXiv:1205.3005)."}, "notes": ["The bands, and so the gap, were made self-consistent with spin–orbit coupling, with no atom moved.", "The crystal has an inversion, which with time reversal keeps every level twofold, so no band's spins are split."], "caution": "The crystal's structure or ground state is in some doubt; see the notes after the results.", "structure": {"cell": {"a": 4.696}, "sites": [["Ca", "3c", 0, 0.5, 0.5], ["Si", "1a", 0, 0, 0], ["O", "1b", 0.5, 0.5, 0.5]], "relaxed_in": "r²SCAN", "starting_structure": "a calculated one from the Open Quantum Materials Database"}, "values": {"r²SCAN_gap_without_the_coupling_eV": 0.18, "r²SCAN_gap_with_the_coupling_eV": 0.17, "valence_top_at": "Γ", "conduction_bottom_at": "Γ", "valence_split_off_energy_eV": 0.03, "valence_spin_splitting_meV": 0, "valence_spin_splitting_coefficient_α_eV_Å": 0, "conduction_spin_splitting_meV": 0, "conduction_spin_splitting_coefficient_α_eV_Å": 0}, "measured": ["Measured on Ca3SiO (Pnma): band gap 0.87 eV (powder, diffuse reflectance)."], "ground_state": {"method": "r²SCAN", "program": "dft", "energy_above_hull_meV_per_atom": 0, "magnetic_order": "none"}, "notes_on_the_results": {"notes": ["Without the coupling, the valence edge at Γ is a threefold level. With it, the edge there is fourfold, counting spins, and a twofold level lies 30 meV lower, which is the split-off energy.", "Without the coupling, the conduction edge isn't a threefold level that lies clear of the other bands, so it gets no split-off energy.", "The remaining notes are on the crystal's structure and ground state.", "In r²SCAN, a gap as narrow as this crystal's is often half the real one, or less."]}, "run_times": {"this_property": ["r²SCAN+SOC single point with band energies (5 atoms, 128 k-points, with a search for the band edges over many further k-points): 5 s on 16 vCPUs (AMD EPYC)."]}}